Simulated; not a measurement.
{"formula": "Pa2CCl2", "space_group": "R-3m", "property": "magnetic ground state among collinear orders", "method": {"name": "r²SCAN+rVV10", "program": "dft", "known_error": "On compounds of Ce, Yb and the actinides in our tests, it told rightly whether a magnet has a net moment or is an antiferromagnet in 29 of 41, and gave moments to 30 of 43 that have no magnetic order. Its competing phases and elements may have used any of our builds. Put on one zero, their energies agreed within 0.13 meV per atom in nine of ten, but about one magnetic run in fifty ended in another state."}, "notes": ["The values leave out spin–orbit coupling.", "Few compounds of Pa have been made, so a missing competing phase is likelier than usual.", "DFT can miss strong correlation in the 5f bands of protactinium, so the real states at the Fermi level may be quite different."], "values": {"magnetic_order": "none", "kind_of_order_is_decided_in_this_method": true, "net_moment_μB_per_formula_unit": 0.0}, "structure": {"cell": {"a": 3.61, "c": 28.467}, "sites": [["Pa", "6c", 0, 0, 0.381], ["C", "3a", 0, 0, 0], ["Cl", "6c", 0, 0, 0.2181]], "relaxed_in": "r²SCAN+rVV10", "starting_structure": "a calculated one from the Alexandria database"}, "ground_state": {"method": "r²SCAN+rVV10", "program": "dft", "energy_above_hull_meV_per_atom": 0}, "notes_on_the_results": {"notes": ["No lower state came from starting with parallel or opposed spins."]}}